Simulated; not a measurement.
{"formula": "Cs2Co3CrF12", "space_group": "R-3m", "property": "band gap", "method": {"name": "HSE06, without phonons or spin–orbit coupling", "program": "dft", "known_error": "In our tests HSE06 and r²SCAN disagreed on which magnets are half-metals, as on Co₂MnSi and Co₂FeSi, and we have no test of one spin's gap against measurement."}, "notes": ["HSE06 exaggerates a metal's splitting of the spins, and can make a half-metal of one that really has no such gap, or no moments.", "The calculation keeps the crystal's symmetry, so it could miss a gap that needs orbitals or charges to order, or atoms to pair.", "The remaining notes are on the crystal's structure and ground state.", "r²SCAN+U can choose the wrong magnetic order, or give one to a crystal that really has none."], "caution": "Some of these results are doubtful; see the notes after them.", "structure": {"cell": {"a": 7.316, "c": 18.095}, "sites": [["Cs", "6c", 0, 0, 0.3773], ["Co", "9d", 0.5, 0, 0.5], ["Cr", "3a", 0, 0, 0], ["F", "18h", 0.1251, 0.8749, 0.9411], ["F", "18h", 0.1287, 0.8713, 0.1909]], "relaxed_in": "r²SCAN+U (U = 2.3 eV on Co and 1 eV on Cr)", "starting_structure": "a calculated one from the Alexandria database"}, "values": {"band_gap_eV": 0.0, "gap_of_one_spin_eV": 6.47, "sizes_of_the_largest_moments_within_atomic_spheres_μB": {"Co": 2.91, "Cr": 2.42, "F": 0.11}}, "ground_state": {"method": "r²SCAN+U", "program": "dft", "energy_above_hull_meV_per_atom": 3, "band_gap_eV": 0.0, "magnetic_order": "ferrimagnetic", "kind_of_order_is_decided_in_this_method": false}, "notes_on_the_results": {"notes": ["Those differ slightly, which adds to the error of any difference between the runs, and can by itself fail a check.", "The bands touch, cross or nearly do, so any gap is under 0.05 eV.", "The band edges aren't followed once the gap has closed, so how far the bands overlap or have crossed is unknown.", "It is a half-metal in HSE06: the majority spin has a gap of 6.47 eV, with the Fermi level about 1.4 eV above the gap's lower edge.", "HSE06's state is the lower of two that were found with the d or f orbitals filled differently, by 9 meV per atom.", "In r²SCAN+U it is a half-metal too.", "The remaining notes are on the crystal's structure and ground state.", "The magnetic order is undecided, since the lowest states are too close to rank with confidence.", "The ground state's Fermi level lies about 0.3 eV below a gap of about 2.3 eV, with 1 hole between them for every 18 atoms.", "The crystal comes out as a metal with its U, which suits insulators: a U favours moments, and an order of charges or orbitals that would open a gap can be missed."]}, "run_times": {"this_property": ["HSE06 single point with band energies (18 atoms, 4×4×4 k-mesh, bands at 1 k-point, spin-polarised): 6.2 min on 16 vCPUs (Intel Xeon).", "PBEsol+U single point (18 atoms, 2×2×2 k-mesh, spin-polarised): 23 s on 4 vCPUs (Intel Xeon).", "PBEsol+U search for the lowest filling of the orbitals (18 atoms, 2×2×2 k-mesh, spin-polarised, light settings): 6.7 min on 4 vCPUs (Intel Xeon).", "PBEsol+U single point (18 atoms, 2×2×2 k-mesh, spin-polarised): 31 s on 4 vCPUs (Intel Xeon).", "HSE06 single point with band energies (18 atoms, 4×4×4 k-mesh, bands at 1 k-point, spin-polarised): 1.9 min on 32 vCPUs (Intel Xeon).", "Together these used 3.1 vCPU-hours."]}}